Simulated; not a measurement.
{"material": "amorphous Ga₂O₃ on monolayer MoS₂", "family": "amorphous insulators on monolayer channels", "design": {"channel": "MoS2", "host": "Ga", "guest": null, "share": 0.1, "nitrogen": 0}, "what": "one periodic stack of amorphous Ga₂O₃ and monolayer MoS₂, with two interfaces", "formula": "Ga54Mo12H8O85S24", "method": "A stack is periodic, with one perfect trigonal prismatic sheet of 12 formula units between the two faces of a film of the insulator. The film was melted and quenched alone by the learned potential PET-MAD, with every mass set to 25 u, and four hydrogens on each face, which extra anions balance (two H₂O in an oxide). Restraints kept it within 21 Å, the anions apart, and each hydrogen on an anion near its face. That potential, with D3's dispersion, laid the sheet on the film and set the stack's height. Then r²SCAN+rVV10 relaxed its atoms for up to about eight steps at Γ, and r²SCAN at one other k-point lined up the sheet and the film's middle by the potentials at their atoms. The insulator's edges are medians over 6 cells of the glass alone, which PET-MAD quenched and r²SCAN relaxed. They are from PBE0 with 1/ε∞ of exact exchange, in one snapshot of PET-MAD's zero-point and 300 K vibrations. The sheet is cut from the 2H crystal, as r²SCAN+rVV10 relaxes that. Its edges are the free sheet's in HSE06, each moved as spin–orbit coupling moves r²SCAN's. The code is our DFT code, but for the crystal, the spin–orbit shifts and the glass's ε∞, which are VASP's.", "check_against_measurements": {"summary": "This method failed its check, against 20 barriers for holes by photoemission on MoS₂ and WS₂ of one or more layers. A change of insulator was 1.31 eV off (root mean square), where 0.5 was allowed and predicting no change gives 1.28. The values were 1.0 eV off, and the worst, one each of TiO₂ and ZnO, 2.5 eV. Three changes of channel on silica were 0.95 eV off, against 0.57. Six conduction edges by internal photoemission were from 0.4 eV too low to 1.4 eV too high. These figures are from before hydrogen was tethered to the anions in the melt. The channel's gap, which the barrier for electrons subtracts, is unchecked, as are the density, the permittivity and the bonds.", "properties": {}}, "caveats": ["The barriers rest on the dipoles of the film's faces, which the potential and the assumed amount of hydrogen set, and the standard errors leave that out. The potential feels no long-range field, and nothing keeps a film unpolarised. So a stack's barriers are for the film's middle, between faces whose own can differ by 2 eV. An insulator that is grown on a sheet may meet it quite differently, and its screening of the sheet's gap isn't included.", "A stack has a gap if r²SCAN gives it over 0.3 eV at its one k-point. The others are averaged in, and the mean is unsound if they are the majority.", "By our own rule, a cell is partly crystallised if its cations' strongest Bragg peak is over half a perfect crystal's. Glassy ones have 0.15 to 0.4 of it, and some lie between.", "The hybrid's gaps of these glasses can miss those of real films by about 2 eV either way. Silica's is 9.9 eV against a measured 8.9 (Afanas'ev and Stesmans, 2000).", "The quick quench leaves defects in some films, such as molecules of water, or silicon with under four anions."], "this_stack": {"electron_barrier_ev": 0.125, "hole_barrier_ev": 2.473, "r2scan_gap_at_one_k_point_ev": 1.889}, "mean_of_all_stacks": {"electron_barrier_ev": 0.221, "hole_barrier_ev": 2.376, "percent_with_a_gap": 100.0}, "partly_crystallised": false, "strongest_bragg_peak_of_the_cations": 0.158, "closest_pair_across_without_hydrogen": {"atoms": "S–O", "angstrom": 2.79}, "hydrogens_on_no_anion": 0, "oxygens_with_two_or_more_hydrogens": 0, "quench_ps": 15.0, "structure_from_learned_potential": {"lattice_angstrom": [[11.0, 0.0, 0.0], [-5.5, 9.526, 0.0], [0.0, 0.0, 25.097]], "sites_fractional": [["Mo", 0.1602, 0.6548, 0.0568], ["S", 0.8229, 0.3196, 0.9969], ["S", 0.8278, 0.3251, 0.1199], ["Mo", 0.3255, 0.9876, 0.0593], ["S", 0.9928, 0.657, 0.9957], ["S", 0.9956, 0.6565, 0.1191], ["Mo", 0.1599, 0.1562, 0.0585], ["S", 0.826, 0.8231, 0.9967], ["S", 0.8272, 0.8224, 0.1211], ["Mo", 0.3269, 0.4885, 0.058], ["S", 0.9931, 0.1543, 0.9962], ["S", 0.9944, 0.1578, 0.1206], ["Mo", 0.4935, 0.8215, 0.0586], ["S", 0.1605, 0.4877, 0.9953], ["S", 0.1595, 0.4886, 0.1191], ["Mo", 0.4928, 0.3226, 0.0591], ["S", 0.1609, 0.9898, 0.9967], ["S", 0.159, 0.9896, 0.1207], ["Mo", 0.66, 0.6565, 0.0591], ["S", 0.3273, 0.3217, 0.9964], ["S", 0.3258, 0.3231, 0.1205], ["Mo", 0.8275, 0.9895, 0.0592], ["S", 0.4941, 0.6558, 0.9966], ["S", 0.4922, 0.6547, 0.1206], ["Mo", 0.6593, 0.1548, 0.0599], ["S", 0.3285, 0.8238, 0.9961], ["S", 0.3244, 0.8187, 0.1197], ["Mo", 0.8263, 0.4899, 0.058], ["S", 0.4923, 0.1532, 0.9986], ["S", 0.4924, 0.1558, 0.1216], ["Mo", 0.9933, 0.8233, 0.0583], ["S", 0.6595, 0.4911, 0.9973], ["S", 0.6607, 0.4902, 0.1208], ["Mo", 0.993, 0.3216, 0.0576], ["S", 0.6609, 0.9902, 0.9977], ["S", 0.66, 0.9885, 0.1215], ["O", 0.827, 0.1177, 0.867], ["Ga", 0.5458, 0.8461, 0.4269], ["Ga", 0.9824, 0.9358, 0.4166], ["O", 0.5834, 0.6828, 0.7158], ["O", 0.0259, 0.5999, 0.7898], ["O", 0.5831, 0.2473, 0.5154], ["O", 0.8759, 0.742, 0.4409], ["Ga", 0.9731, 0.4888, 0.244], ["Ga", 0.8582, 0.8996, 0.3029], ["Ga", 0.8752, 0.3139, 0.6577], ["Ga", 0.6167, 0.1368, 0.3588], ["O", 0.8016, 0.5505, 0.5292], ["Ga", 0.8675, 0.4449, 0.3601], ["O", 0.614, 0.019, 0.7888], ["O", 0.0868, 0.2981, 0.8535], ["O", 0.5442, 0.9505, 0.371], ["Ga", 0.7338, 0.717, 0.5703], ["Ga", 0.838, 0.7682, 0.7888], ["Ga", 0.2539, 0.425, 0.8241], ["O", 0.4744, 0.4203, 0.5592], ["O", 0.7599, 0.1429, 0.6859], ["O", 0.7635, 0.0563, 0.5778], ["O", 0.8492, 0.0127, 0.254], ["O", 0.6123, 0.6403, 0.512], ["Ga", 0.2642, 0.3605, 0.3402], ["Ga", 0.2286, 0.3968, 0.6939], ["O", 0.2642, 0.8082, 0.3299], ["O", 0.9561, 0.4638, 0.8931], ["Ga", 0.8948, 0.2965, 0.4389], ["Ga", 0.3248, 0.1158, 0.4158], ["O", 0.0066, 0.0792, 0.4615], ["Ga", 0.5537, 0.3445, 0.835], ["O", 0.221, 0.8993, 0.5279], ["O", 0.1729, 0.596, 0.238], ["O", 0.1519, 0.9457, 0.3969], ["O", 0.7058, 0.7132, 0.2871], ["Ga", 0.1195, 0.3121, 0.5937], ["Ga", 0.4551, 0.8989, 0.2973], ["O", 0.8601, 0.4617, 0.6824], ["Ga", 0.5642, 0.4004, 0.3691], ["Ga", 0.3899, 0.2092, 0.7255], ["O", 0.3718, 0.9068, 0.2344], ["O", 0.9111, 0.0017, 0.6632], ["O", 0.2543, 0.0646, 0.2925], ["O", 0.1561, 0.3082, 0.2824], ["O", 0.5264, 0.8494, 0.8914], ["O", 0.7372, 0.4861, 0.3335], ["Ga", 0.7862, 0.142, 0.7574], ["O", 0.8661, 0.5644, 0.2259], ["Ga", 0.9758, 0.0906, 0.8395], ["O", 0.3725, 0.7819, 0.7517], ["O", 0.0498, 0.3347, 0.6583], ["O", 0.2602, 0.5996, 0.8508], ["O", 0.7865, 0.6225, 0.7408], ["O", 0.114, 0.057, 0.8578], ["O", 0.5875, 0.7155, 0.3953], ["O", 0.0153, 0.9014, 0.7594], ["Ga", 0.2467, 0.6349, 0.5998], ["Ga", 0.4167, 0.3022, 0.6167], ["Ga", 0.4309, 0.9765, 0.7679], ["O", 0.2622, 0.8816, 0.812], ["O", 0.6097, 0.4749, 0.4368], ["Ga", 0.4368, 0.992, 0.6369], ["O", 0.6619, 0.9011, 0.4861], ["O", 0.4069, 0.0532, 0.7046], ["O", 0.2612, 0.3124, 0.634], ["O", 0.4051, 0.7046, 0.5516], ["O", 0.0985, 0.9285, 0.6327], ["Ga", 0.2171, 0.6879, 0.7929], ["O", 0.2515, 0.4792, 0.7577], ["O", 0.2007, 0.4733, 0.5572], ["O", 0.9451, 0.7535, 0.849], ["Ga", 0.8521, 0.4884, 0.7542], ["O", 0.4146, 0.4168, 0.8463], ["Ga", 0.5409, 0.6549, 0.3241], ["Ga", 0.9172, 0.5781, 0.8555], ["O", 0.311, 0.5816, 0.6596], ["O", 0.0173, 0.5346, 0.3184], ["Ga", 0.8581, 0.5247, 0.6026], ["O", 0.0792, 0.3565, 0.4432], ["O", 0.0409, 0.1497, 0.5589], ["O", 0.05, 0.6269, 0.5896], ["O", 0.9706, 0.8085, 0.3022], ["O", 0.8641, 0.9481, 0.3708], ["O", 0.8556, 0.3202, 0.7836], ["O", 0.3592, 0.7354, 0.4462], ["O", 0.6203, 0.0904, 0.2863], ["Ga", 0.1867, 0.2551, 0.4599], ["O", 0.8569, 0.446, 0.4332], ["Ga", 0.224, 0.6261, 0.3123], ["Ga", 0.9263, 0.6137, 0.4714], ["O", 0.3289, 0.4573, 0.4675], ["O", 0.8936, 0.3055, 0.2322], ["Ga", 0.2306, 0.5427, 0.4369], ["O", 0.5431, 0.91, 0.6669], ["Ga", 0.6678, 0.9432, 0.8464], ["Ga", 0.2595, 0.829, 0.4653], ["Ga", 0.1159, 0.9152, 0.8236], ["Ga", 0.6824, 0.67, 0.4435], ["O", 0.8847, 0.8809, 0.5452], ["O", 0.5446, 0.3015, 0.9041], ["Ga", 0.8187, 0.632, 0.2811], ["Ga", 0.1569, 0.8942, 0.3241], ["O", 0.6467, 0.7977, 0.6068], ["O", 0.94, 0.1164, 0.7668], ["O", 0.7472, 0.6053, 0.624], ["Ga", 0.8647, 0.042, 0.5134], ["Ga", 0.5734, 0.8715, 0.5542], ["O", 0.5022, 0.2119, 0.3747], ["Ga", 0.3896, 0.0888, 0.5245], ["O", 0.4631, 0.4609, 0.3302], ["Ga", 0.9254, 0.3148, 0.8523], ["O", 0.3062, 0.1819, 0.4842], ["O", 0.4676, 0.2016, 0.7886], ["Ga", 0.0331, 0.0532, 0.7217], ["O", 0.7869, 0.8794, 0.825], ["Ga", 0.6063, 0.4234, 0.5089], ["O", 0.2511, 0.237, 0.3914], ["O", 0.5109, 0.3719, 0.6829], ["O", 0.2488, 0.5175, 0.363], ["O", 0.2863, 0.8125, 0.6274], ["Ga", 0.403, 0.5386, 0.5323], ["Ga", 0.6476, 0.574, 0.6893], ["O", 0.2175, 0.2023, 0.7275], ["Ga", 0.7312, 0.975, 0.6468], ["Ga", 0.1439, 0.8229, 0.5933], ["Ga", 0.6962, 0.1814, 0.5475], ["O", 0.4324, 0.7181, 0.2951], ["Ga", 0.4528, 0.7288, 0.6969], ["O", 0.3948, 0.1306, 0.601], ["O", 0.8079, 0.1775, 0.4915], ["O", 0.8082, 0.2508, 0.369], ["Ga", 0.8006, 0.1415, 0.2629], ["Ga", 1.0, 0.9927, 0.6], ["O", 0.7423, 0.4675, 0.821], ["O", 0.1052, 0.6554, 0.4571], ["O", 0.5179, 0.01, 0.5635], ["O", 0.3975, 0.0115, 0.4523], ["O", 0.8091, 0.3344, 0.5921], ["H", 0.1468, 0.2233, 0.2673], ["H", 0.2217, 0.6874, 0.2205], ["H", 0.4417, 0.9695, 0.2095], ["H", 0.3022, 0.0531, 0.2623], ["H", 0.6358, 0.3244, 0.9171], ["H", 0.1908, 0.5729, 0.8792], ["H", 0.4064, 0.3997, 0.8845], ["H", 0.45, 0.764, 0.8766]]}, "structure_after_r2scan": {"lattice_angstrom": [[11.0, 0.0, 0.0], [-5.5, 9.526, 0.0], [0.0, 0.0, 25.097]], "sites_fractional": [["Mo", 0.1231, 0.6227, 0.0531], ["S", 0.7875, 0.2878, 0.9928], ["S", 0.7905, 0.2916, 0.1165], ["Mo", 0.2884, 0.9554, 0.0557], ["S", 0.9557, 0.6255, 0.9917], ["S", 0.9581, 0.623, 0.1155], ["Mo", 0.1234, 0.1235, 0.055], ["S", 0.7895, 0.7911, 0.9929], ["S", 0.7904, 0.7903, 0.1178], ["Mo", 0.2902, 0.4569, 0.0547], ["S", 0.9566, 0.1222, 0.9926], ["S", 0.9574, 0.1254, 0.1173], ["Mo", 0.4568, 0.7903, 0.0549], ["S", 0.1243, 0.4557, 0.9917], ["S", 0.1221, 0.4566, 0.1161], ["Mo", 0.4566, 0.29, 0.0553], ["S", 0.1234, 0.9567, 0.9928], ["S", 0.1221, 0.9565, 0.1177], ["Mo", 0.6233, 0.6243, 0.0553], ["S", 0.2908, 0.2898, 0.9925], ["S", 0.2898, 0.2907, 0.1172], ["Mo", 0.7905, 0.9575, 0.0557], ["S", 0.4572, 0.6242, 0.9926], ["S", 0.4559, 0.6234, 0.1173], ["Mo", 0.6223, 0.1231, 0.0558], ["S", 0.2913, 0.7916, 0.992], ["S", 0.2875, 0.7866, 0.1164], ["Mo", 0.7897, 0.4572, 0.0541], ["S", 0.4539, 0.1207, 0.9942], ["S", 0.4553, 0.1229, 0.1181], ["Mo", 0.9564, 0.7907, 0.0549], ["S", 0.6219, 0.458, 0.993], ["S", 0.6245, 0.4574, 0.1172], ["Mo", 0.9564, 0.2898, 0.0541], ["S", 0.6247, 0.9587, 0.9938], ["S", 0.6229, 0.9565, 0.118], ["O", 0.8312, 0.1254, 0.8664], ["Ga", 0.5576, 0.8555, 0.4274], ["Ga", 0.9931, 0.944, 0.4189], ["O", 0.599, 0.6995, 0.7164], ["O", 0.0333, 0.6079, 0.7928], ["O", 0.5947, 0.2562, 0.5165], ["O", 0.8873, 0.7498, 0.4422], ["Ga", 0.9832, 0.5011, 0.2445], ["Ga", 0.8664, 0.9107, 0.3063], ["Ga", 0.8877, 0.3237, 0.659], ["Ga", 0.6244, 0.1446, 0.3598], ["O", 0.8114, 0.5583, 0.5301], ["Ga", 0.8768, 0.4548, 0.3607], ["O", 0.6211, 0.0286, 0.7882], ["O", 0.0913, 0.3065, 0.8517], ["O", 0.5542, 0.9588, 0.3716], ["Ga", 0.7431, 0.7252, 0.571], ["Ga", 0.8438, 0.7759, 0.7896], ["Ga", 0.2647, 0.4266, 0.8255], ["O", 0.4873, 0.4303, 0.5594], ["O", 0.7678, 0.1521, 0.6856], ["O", 0.7735, 0.0651, 0.5787], ["O", 0.86, 0.0274, 0.2585], ["O", 0.6228, 0.6514, 0.5124], ["Ga", 0.2717, 0.3707, 0.342], ["Ga", 0.2421, 0.404, 0.6949], ["O", 0.2741, 0.8187, 0.3301], ["O", 0.9506, 0.4647, 0.8948], ["Ga", 0.9047, 0.3048, 0.4389], ["Ga", 0.3351, 0.1255, 0.4168], ["O", 0.0188, 0.0887, 0.4633], ["Ga", 0.5621, 0.3393, 0.8379], ["O", 0.2325, 0.9088, 0.5291], ["O", 0.1821, 0.6049, 0.2384], ["O", 0.1624, 0.9564, 0.3979], ["O", 0.7154, 0.7247, 0.2895], ["Ga", 0.1301, 0.3226, 0.595], ["Ga", 0.4641, 0.9082, 0.2967], ["O", 0.8749, 0.4734, 0.6832], ["Ga", 0.5728, 0.4097, 0.3696], ["Ga", 0.3962, 0.2154, 0.7254], ["O", 0.3804, 0.9131, 0.2336], ["O", 0.9172, 0.0069, 0.6638], ["O", 0.2683, 0.0767, 0.2948], ["O", 0.1576, 0.323, 0.2859], ["O", 0.5227, 0.8505, 0.8863], ["O", 0.7468, 0.4974, 0.3349], ["Ga", 0.7928, 0.1508, 0.7572], ["O", 0.8787, 0.5799, 0.2277], ["Ga", 0.9799, 0.0984, 0.8394], ["O", 0.3775, 0.7925, 0.7539], ["O", 0.0611, 0.3406, 0.6608], ["O", 0.2675, 0.6021, 0.8498], ["O", 0.7973, 0.6322, 0.7409], ["O", 0.121, 0.0694, 0.8582], ["O", 0.596, 0.7224, 0.3964], ["O", 0.0218, 0.9091, 0.7608], ["Ga", 0.2584, 0.6449, 0.6015], ["Ga", 0.4297, 0.3128, 0.6171], ["Ga", 0.4385, 0.9911, 0.7701], ["O", 0.2684, 0.8935, 0.8146], ["O", 0.6198, 0.4837, 0.4375], ["Ga", 0.4467, 0.9998, 0.6378], ["O", 0.6735, 0.9123, 0.4868], ["O", 0.4138, 0.0601, 0.7045], ["O", 0.2767, 0.3278, 0.6331], ["O", 0.4159, 0.713, 0.5533], ["O", 0.1093, 0.9392, 0.6335], ["Ga", 0.2253, 0.7047, 0.7971], ["O", 0.2947, 0.4856, 0.7586], ["O", 0.2082, 0.4837, 0.5586], ["O", 0.9498, 0.7616, 0.8504], ["Ga", 0.8615, 0.4989, 0.7552], ["O", 0.4108, 0.3953, 0.8525], ["Ga", 0.5482, 0.6632, 0.3252], ["Ga", 0.9184, 0.5845, 0.8577], ["O", 0.318, 0.5913, 0.6625], ["O", 0.0275, 0.5443, 0.3193], ["Ga", 0.867, 0.5332, 0.6043], ["O", 0.0889, 0.3649, 0.4432], ["O", 0.05, 0.1592, 0.5608], ["O", 0.0576, 0.6366, 0.5901], ["O", 0.9807, 0.8217, 0.3046], ["O", 0.8705, 0.9547, 0.3747], ["O", 0.8607, 0.3293, 0.7834], ["O", 0.3722, 0.7453, 0.4481], ["O", 0.628, 0.0999, 0.2872], ["Ga", 0.197, 0.2648, 0.4611], ["O", 0.8687, 0.4555, 0.434], ["Ga", 0.2337, 0.6358, 0.313], ["Ga", 0.9378, 0.6218, 0.4728], ["O", 0.3373, 0.4664, 0.4691], ["O", 0.897, 0.3174, 0.2325], ["Ga", 0.2391, 0.5527, 0.4385], ["O", 0.5505, 0.9163, 0.6681], ["Ga", 0.6726, 0.9513, 0.8458], ["Ga", 0.273, 0.8379, 0.4675], ["Ga", 0.12, 0.9242, 0.8258], ["Ga", 0.6937, 0.6791, 0.4442], ["O", 0.8946, 0.8893, 0.5462], ["O", 0.5709, 0.2599, 0.8987], ["Ga", 0.8294, 0.6453, 0.2828], ["Ga", 0.1675, 0.9052, 0.3253], ["O", 0.6566, 0.8063, 0.6071], ["O", 0.9467, 0.1251, 0.7665], ["O", 0.7538, 0.6118, 0.6249], ["Ga", 0.8756, 0.0524, 0.5145], ["Ga", 0.5839, 0.8802, 0.5546], ["O", 0.5118, 0.2215, 0.3759], ["Ga", 0.4007, 0.0989, 0.5254], ["O", 0.4703, 0.469, 0.3309], ["Ga", 0.9294, 0.3225, 0.8526], ["O", 0.3178, 0.1923, 0.4852], ["O", 0.4701, 0.201, 0.7889], ["Ga", 0.0387, 0.0591, 0.7222], ["O", 0.7931, 0.8886, 0.8248], ["Ga", 0.6175, 0.4316, 0.5093], ["O", 0.2607, 0.2469, 0.3926], ["O", 0.5205, 0.3813, 0.6843], ["O", 0.2601, 0.5299, 0.3648], ["O", 0.2953, 0.8213, 0.6279], ["Ga", 0.4146, 0.5486, 0.5332], ["Ga", 0.6563, 0.5841, 0.6906], ["O", 0.2232, 0.206, 0.7255], ["Ga", 0.7383, 0.9818, 0.6478], ["Ga", 0.1527, 0.8317, 0.5943], ["Ga", 0.7074, 0.1903, 0.5488], ["O", 0.4411, 0.7273, 0.2958], ["Ga", 0.4597, 0.7371, 0.7007], ["O", 0.4062, 0.1407, 0.6017], ["O", 0.8203, 0.1889, 0.4927], ["O", 0.8168, 0.26, 0.3691], ["Ga", 0.8112, 0.1563, 0.2653], ["Ga", 0.0086, 0.0014, 0.6011], ["O", 0.7445, 0.4775, 0.8218], ["O", 0.1174, 0.6641, 0.4588], ["O", 0.5282, 0.0185, 0.5646], ["O", 0.4082, 0.0214, 0.4533], ["O", 0.8197, 0.3432, 0.5935], ["H", 0.1501, 0.2448, 0.2658], ["H", 0.2321, 0.6943, 0.2195], ["H", 0.4471, 0.9764, 0.2079], ["H", 0.314, 0.0667, 0.2635], ["H", 0.6655, 0.3066, 0.9126], ["H", 0.2083, 0.5807, 0.8812], ["H", 0.3738, 0.3435, 0.8856], ["H", 0.4601, 0.7572, 0.8728]]}, "definitions": "The barrier for holes is the channel's valence edge less the insulator's, and that for electrons is the insulator's conduction edge less the channel's. By our own rule, the glass's valence edge passes over one filled level for every 20 anions, which in oxides usually puts it 0.2 to 0.7 eV under the highest, and with nitrogen can put it further. Its conduction edge passes over up to as many empty levels that are spread over fewer than ten atoms.", "run_times": ["r²SCAN and HSE06 on the channel in our DFT code, 2 runs (3 to 12 atoms): 8 to 30 s each on 16 vCPUs (AMD EPYC, Intel Xeon).", "melt, quench and vibrations of the glass with PET-MAD, 6 runs (125 atoms): 2,142 to 2,286 s each on 4 vCPUs (AMD EPYC).", "r²SCAN relaxation of the glass in our DFT code, 6 runs (125 atoms): 135 to 645 s each on 16 vCPUs (AMD EPYC, Intel Xeon).", "levels of the glass in our DFT code, once with HSE06 and twice with dielectric-dependent PBE0, 6 runs (125 atoms): 434 to 827 s each on 16 vCPUs (AMD EPYC).", "melt and quench of the film with PET-MAD, 16 runs (147 atoms): 1,385 to 2,966 s each on 4 vCPUs (AMD EPYC, Intel Xeon).", "relaxation of the sheet on the film with PET-MAD and D3, 16 runs (183 atoms): 419 to 687 s each on 4 vCPUs (AMD EPYC).", "r²SCAN+rVV10 relaxation of the stack in our DFT code, 15 runs (183 atoms): 72 to 253 s each on 16 vCPUs (AMD EPYC, Intel Xeon).", "r²SCAN+rVV10 relaxation of the stack in our DFT code, with no result as it stopped with an error, 2 runs: 187 to 217 s each on 16 vCPUs (AMD EPYC)."]}